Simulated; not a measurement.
{"formula": "Ag3Te2Cl2", "space_group": "C2/m", "property": "relaxed structure and formation energy", "method": {"name": "r²SCAN+rVV10", "program": "dft"}, "notes": ["A learned potential took the relaxation's first steps, and DFT finished it. No distortion of lower symmetry was looked for, except any that an order of spins or orbitals brings, so the crystal may be unstable against one.", "The values with spin–orbit coupling rest on a further run, with no atom moved. All the others leave it out.", "The hull is built from a list of measured and predicted phases of these elements, in the same method. Most of those were relaxed by a learned potential and then loosely by DFT, which in a few left the potential's cell as it was.", "In our tests the cohesive energies of 22 transition metals missed by 0.4 eV per atom on average, and a compound carries its elements' errors in proportion.", "The states at the Fermi level are averaged over about 0.1 eV.", "A label such as Ag1 counts that element's sites, in the structure's order.", "The formation energy is relative to fcc Ag, trigonal Te and Cl₂ molecules.", "Our list of phases has no other structure of this formula, so none was compared."], "values": {"formation_energy_eV_per_atom": -0.37, "energy_above_hull_meV_per_atom": 36, "cohesive_energy_eV_per_atom": 2.82, "band_gap_eV": 0.0, "states_at_fermi_level_per_eV_per_atom": 0.31, "unenhanced_sommerfeld_coefficient_mJ_per_K2_per_mol_of_atoms": 0.73, "density_g_per_cm3": 6.24, "volume_Å3_per_atom": 24.69, "magnetic_order": "none", "formation_energy_with_spin_orbit_eV_per_atom": -0.367, "band_gap_with_spin_orbit_eV": 0.0, "states_at_fermi_level_with_spin_orbit_per_eV_per_atom": 0.3, "dimensions_of_bonding": 3, "is_polar": false, "nearest_neighbours_Å": {"Ag–Cl": 2.68, "Te–Te": 2.72}, "neighbours": {"Ag1": "4 Cl at 2.78 Å and 2 Te at 2.86 Å [AgCl₄Te₂ octahedron, angles 86 to 94°]", "Ag2": "3 Cl (1 at 2.68 and 2 at 2.77 Å) and 3 Te (2 at 2.79 and 1 at 3.51 Å) [AgCl₃Te₃ octahedron, uneven bonds, angles 74 to 108°; 2 more Te at 4.12 Å]", "Te": "1 Te at 2.72 Å and 4 Ag (2 at 2.79, 1 at 2.86 and 1 at 3.51 Å)", "Cl": "5 Ag (1 at 2.68, 2 at 2.77 and 2 at 2.78 Å)"}, "shortest_distances_of_other_pairs_Å": {"Ag–Ag": 3.61}, "lowest_mixture_of_other_formulas": [{"formula": "AgCl", "space_group": "Fm-3m", "share_of_atoms": 0.5, "formation_energy_eV_per_atom": -0.673, "structure_is_from": "the Materials Project"}, {"formula": "Ag5Te2Cl", "space_group": "Pnma", "share_of_atoms": 0.286, "formation_energy_eV_per_atom": -0.244, "structure_is_from": "the Materials Project"}, {"formula": "Te", "share_of_atoms": 0.214}], "energy_above_that_mixture_meV_per_atom": 36}, "structure": {"cell": {"a": 14.812, "b": 4.011, "c": 7.046, "beta": 124.33}, "sites": [["Ag", "2a", 0, 0, 0], ["Ag", "4i", 0.2942, 0, 0.3137], ["Te", "4i", 0.0856, 0, 0.7242], ["Cl", "4i", 0.3484, 0, 0.7466]], "relaxed_in": "r²SCAN+rVV10", "before_relaxation": {"source": "a calculated one from the Alexandria database", "space_group": "C2/m", "cell": {"a": 15.395, "b": 3.973, "c": 6.861, "beta": 115.65}, "sites": [["Ag", "2a", 0, 0, 0], ["Ag", "4i", 0.3048, 0, 0.3423], ["Te", "4i", 0.0745, 0, 0.7003], ["Cl", "4i", 0.3327, 0, 0.7616]]}}, "notes_on_the_results": {"notes": ["Through its 2 Te and 4 Cl, Ag1 shares faces with 2 Ag, edges with 2 Ag, and corners with 12 Ag (Ag–Cl/Te–Ag 110 to 153°). Through its 3 Te and 3 Cl, Ag2 shares a face with 1 Ag, edges with 6 Ag, and corners with 6 Ag (Ag–Cl/Te–Ag 110 to 153°).", "No lower state came from starting with parallel spins."], "on_the_method": {"known_error": "On compounds with a large volume per atom in our tests, it missed measured formation enthalpies by 0.06 eV per atom and volumes by 1.7% on average. Its competing phases and elements may have used any of our builds. Put on one zero, their energies agreed within 0.13 meV per atom in nine of ten, but about one magnetic run in fifty ended in another state."}}, "run_times": {"relaxation_and_ground_state": ["The learned potential PET-MAD, first guess at the structure, which DFT may not use (7 atoms): 11 s on 4 vCPUs (AMD EPYC).", "r²SCAN+rVV10 single point, 2 runs (7 atoms): 12 s (48 k-points, spin-polarised) and 12 s (200 k-points, light settings) on 4 vCPUs (Intel Xeon).", "r²SCAN+rVV10 single point, 3 runs (7 atoms): from 6 s (200 k-points, spin-polarised, light settings) to 13 s (560 k-points) on 16 vCPUs (Intel Xeon), summing to 31 s.", "r²SCAN+rVV10 relaxation, 2 runs (7 atoms): 11 s (243 k-points, 6 steps) and 39 s (240 k-points, 9 steps) on 16 vCPUs (Intel Xeon).", "r²SCAN+rVV10 single point with band energies (7 atoms, 288 k-points, bands at 372 k-points): 13 s on 16 vCPUs (AMD EPYC).", "r²SCAN+rVV10 single point with density of states (7 atoms, 108 k-points, 864-point k-mesh for the density of states): 7 s on 16 vCPUs (Intel Xeon).", "r²SCAN+rVV10+SOC single point with density of states (7 atoms, 108 k-points, 864-point k-mesh for the density of states): 25 s on 16 vCPUs (Intel Xeon).", "Together these used 36 vCPU-minutes."]}}